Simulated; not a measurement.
{"material": "amorphous Bi₇₀Nb₁₄Ta₉Ti₇ oxide", "nominal_atomic_percent": {"Bi": 25.32, "Nb": 5.06, "O": 63.83, "Ta": 3.25, "Ti": 2.53}, "how_its_cells_were_made": "The learned potential PET-MAD-S 1.6 cooled 6 melts of about 101 atoms (starting temperature 3700 to 4000 K) at 82 to 88 K/ps, with its pressure corrected to DFT's, to 45% of their starting temperature, and then to 300 K in a few ps. VASP, in r²SCAN+rVV10 without spin, then relaxed each glass's atoms and volume at 0 K. Springs kept the hot anions from pairing. So fast a quench leaves more disorder than a real glass has, and the composition may really crystallise or unmix.", "cell": "Number 3 of 6. One cell's values scatter about the glass's.", "atoms_in_the_cell": {"Bi": 26, "Nb": 5, "O": 65, "Ta": 3, "Ti": 3}, "structure": {"method": "A learned potential's quench, last relaxed in r²SCAN+rVV10 by our DFT code.", "cubic_cell_side_angstrom": 11.818, "positions_angstrom": {"Bi": [[3.49, 5.7, 4.46], [0.82, 7.83, 11.42], [7.68, 4.41, 10.87], [4.88, 2.33, 9.84], [3.58, 0.23, 6.88], [10.49, 10.58, 10.76], [6.43, 7.98, 3.61], [6.0, 7.25, 9.45], [5.31, 4.71, 7.39], [2.65, 2.34, 2.3], [10.29, 6.76, 9.21], [10.25, 2.36, 1.2], [5.22, 9.82, 0.07], [7.04, 10.81, 9.02], [10.53, 0.21, 7.55], [1.9, 3.04, 7.48], [8.45, 11.3, 3.96], [1.68, 0.77, 10.51], [8.28, 7.78, 0.29], [2.25, 4.35, 10.87], [4.94, 8.88, 6.75], [0.34, 5.44, 5.77], [10.78, 8.25, 3.26], [5.96, 3.84, 3.46], [1.13, 0.01, 4.73], [8.74, 4.62, 6.48]], "Nb": [[10.84, 3.54, 9.43], [9.05, 8.75, 6.52], [5.15, 11.64, 3.3], [0.29, 10.95, 1.76], [1.08, 8.8, 7.36]], "O": [[5.5, 11.16, 7.02], [7.22, 5.64, 7.32], [3.2, 2.44, 11.28], [6.4, 0.86, 4.4], [3.28, 3.86, 8.88], [11.31, 11.79, 3.31], [0.77, 8.28, 9.09], [3.88, 11.31, 4.54], [1.24, 7.28, 6.29], [1.83, 1.87, 4.2], [8.97, 7.08, 2.69], [1.77, 0.18, 1.71], [0.23, 0.96, 6.37], [3.1, 0.74, 8.97], [6.09, 8.25, 1.51], [4.92, 1.91, 6.69], [11.47, 9.73, 6.66], [0.89, 2.68, 9.84], [1.0, 4.11, 1.07], [1.3, 9.47, 2.81], [8.75, 4.2, 1.38], [3.97, 4.92, 0.44], [5.4, 4.86, 5.19], [1.37, 5.72, 3.67], [4.58, 1.36, 2.42], [9.37, 9.47, 4.68], [4.58, 7.46, 11.05], [11.77, 11.6, 9.33], [7.21, 8.6, 6.44], [4.29, 8.32, 4.09], [5.49, 5.89, 2.7], [0.27, 4.36, 7.76], [7.15, 1.11, 8.29], [5.87, 4.44, 9.69], [6.37, 11.31, 1.32], [8.25, 11.73, 6.03], [9.74, 7.06, 6.37], [7.48, 2.89, 6.19], [0.68, 9.92, 11.79], [10.76, 4.73, 3.22], [3.76, 3.91, 3.37], [7.09, 9.12, 10.91], [10.6, 8.03, 10.97], [4.09, 10.25, 2.11], [6.46, 2.39, 11.55], [9.27, 9.28, 8.28], [10.03, 2.81, 10.99], [2.31, 4.64, 6.03], [6.71, 6.01, 0.25], [8.51, 6.52, 10.36], [8.47, 1.29, 1.44], [8.48, 0.02, 10.72], [2.68, 9.75, 7.17], [11.1, 0.28, 0.44], [5.34, 9.19, 8.81], [11.75, 6.94, 1.51], [7.99, 4.8, 4.19], [11.48, 5.28, 10.25], [9.38, 4.57, 8.73], [6.61, 10.16, 3.73], [3.33, 7.53, 1.63], [5.83, 11.72, 10.58], [10.39, 9.66, 1.84], [4.67, 6.76, 7.71], [10.41, 2.2, 8.2]], "Ta": [[4.87, 6.43, 0.88], [6.74, 1.22, 6.47], [7.22, 0.71, 0.12]], "Ti": [[3.13, 8.92, 2.79], [9.05, 5.22, 2.82], [0.39, 5.33, 2.22]]}}, "density": {"method": "The volume that VASP's r²SCAN+rVV10 gave after the learned potential's quench.", "known_error": "It was 4% from the measured density (root mean square) in 45 oxide glasses and dense films.", "g_per_cm3": 7.67}, "thermal_conductivity": {"method": "Calculated by the harmonic theory of Allen and Feldman, in r²SCAN+rVV10 without spin, by our plane-wave PAW DFT code. That relaxed the cell's atoms again at its volume, to 0.003 eV/Å, and found its force constants by perturbation theory, at 500 eV and Γ. They were interpolated to 4×4×4 wavevectors, with the long-ranged forces of the Born charges. A mode's diffusivity sums its couplings to the others by the heat flux, and we gave that sum's delta function a Gaussian's standard deviation of 0.82 meV, which is four spacings of the lower half of the modes. The modes have Bose–Einstein statistics, and the structure is frozen at every temperature. Anharmonicity, the long free paths of sound waves, any electrons' heat and a film's interfaces are left out.", "known_error": "It usually reads low, and it failed its check on films. For about 55 bulk oxide glasses at room temperature, it gave a median 0.8 of the measured value, and 0.65 to 1.1 for eight in ten. About a quarter of those were measured as diffusivities, which we multiplied by our own heat capacities. For 19 oxide and nitride films the median was 0.8 too, but that range was 0.5 to 1.6, and it predicted the changes between one laboratory's films no better than assuming none. In–Zn and In–Ga–Zn oxides read 0.45 to 0.75, and no oxide of Hf or Zr could be checked. Other temperatures are nearly unchecked, and the cold values can be much lower still, as Si₃N₄'s was at 100 K.", "cautions": ["Some of these results are doubtful; see the notes after them."], "at_300_k_w_per_m_k": 0.563, "along_x_y_and_z_at_300_k_w_per_m_k": [0.581, 0.573, 0.535], "by_temperature_w_per_m_k": {"100 K": 0.309, "150 K": 0.406, "200 K": 0.476, "250 K": 0.527, "300 K": 0.563, "400 K": 0.608, "500 K": 0.633, "600 K": 0.649}, "notes_on_the_results": {"cautions": ["In this cell, some interpolated modes away from Γ are imaginary, and are left out."]}}, "dielectric_response": {"method": "Perturbation theory in r²SCAN+rVV10 by our DFT code, on a shifted 2×2×2 mesh, with the ions' part from the harmonic modes at Γ. One soft mode can dominate that part in a cell.", "known_error": "These weren't themselves checked against measurements. In 356 oxide cells both constants were a median 2% above those of a method in VASP, whose static constant erred by about 25% against measured oxides. That one was 1.6 to 1.8 times too high for five of nine films with much La or Zr, and only 0.4 to 0.6 of the four highest measured constants, those of Nb₂O₅, SrTa₂O₆, LaLuO₃ and a bismuth borate.", "electronic_dielectric_constant": 5.05, "static_dielectric_constant": 30.5, "mean_born_charges_e": {"Bi": 4.24, "Nb": 5.82, "O": -2.62, "Ta": 6.03, "Ti": 4.29}}, "run_times": ["r²SCAN+rVV10 relaxation, perturbation theory with a field and Allen–Feldman sums in our DFT code (102 atoms): 906 s on 16 vCPUs (AMD EPYC)."]}